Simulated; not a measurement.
{"formula": "K2SbCl5", "space_group": "P2_1/c", "property": "Bader charges", "method": {"name": "r²SCAN+rVV10, with Bader's analysis of the density", "program": "our DFT code", "known_error": "In our tests on over 100 crystals, our DFT code's and VASP's mean charges of an element differed by 0.01 e in the median, and by about 0.3 e at most, in perchlorates, where our DFT code's match a calculation with all the electrons."}, "notes": ["Sites are numbered by element in the order of the structure's list, and are given only where an element's atoms differ by 0.05 e or more.", "A Bader charge is not an oxidation state: in a salt it's usually smaller, and in an alloy it also counts how the atoms share the space.", "Our own script averages the atoms' charges, and gives any maximum of the density on a bond between two like atoms of a non-metal or metalloid to those atoms.", "The values leave out spin–orbit coupling.", "The remaining notes are on the crystal's structure and ground state.", "The gap of a halide in r²SCAN+rVV10 is typically 25 to 35% too narrow, by our tests."], "structure": {"cell": {"a": 8.833, "b": 12.242, "c": 8.819, "beta": 110.81}, "sites": [["K", "4e", 0.1223, 0.1267, 0.1565], ["K", "4e", 0.3163, 0.6738, 0.9107], ["Sb", "4e", 0.3177, 0.0074, 0.7998], ["Cl", "4e", 0.0791, 0.1387, 0.7877], ["Cl", "4e", 0.1116, 0.6181, 0.1417], ["Cl", "4e", 0.2594, 0.5953, 0.5525], ["Cl", "4e", 0.3288, 0.0769, 0.5326], ["Cl", "4e", 0.4855, 0.1547, 0.2017]], "relaxed_in": "r²SCAN+rVV10", "starting_structure": "a calculated one from the Materials Project"}, "values": {"mean_charges_e": {"K": 0.87, "Sb": 1.67, "Cl": -0.68}, "charges_of_unlike_sites_e": {"Cl1": -0.7, "Cl2": -0.6, "Cl3": -0.74, "Cl4": -0.67, "Cl5": -0.7}, "mean_basin_volumes_Å3": {"K": 20.8, "Sb": 20.7, "Cl": 32.0}}, "ground_state": {"method": "r²SCAN+rVV10", "program": "our DFT code", "energy_above_hull_meV_per_atom": 0, "magnetic_order": "none"}, "run_times": {"this_property": ["Our DFT code, r²SCAN+rVV10 single point with Bader charges (32 atoms, 48 k-points): 33 s on 16 vCPUs (AMD EPYC)."]}}